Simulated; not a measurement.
{"series": "Ions by the loss of OSiH3 from MCl2(OSiH3), in the gas", "what_changes": "the central atom, M", "about": "These values are gathered from the members' own records, and the series may have further members that aren't given here. A pair of members is compared in the methods that have both. The methods disagree on it if two put it in opposite orders, each by more than any stated margin, and it's otherwise too close to tell if one is within that margin. Signs are counted likewise. A percentage is null where the mean size is within the margin. Agreement between methods doesn't show that they're right.", "quantities": [{"quantity": "the threshold at 0 K of dissociative attachment, with the electron on what is lost, in eV", "methods_and_checks": ["A threshold is the least energy that an electron has to bring for the parts at rest, with no barrier or resonance calculated, and a negative one means that the step gives out energy. Single points in PySCF, in a triple-zeta basis with diffuse functions (quadruple zeta for CCSD(T)), on ωB97X-D3(BJ) structures, with a shared spin–orbit shift and, unless the value is vertical, zero-point energy. A member may never have been made. Each ion has the lowest form that any start reached. Other isomers weren't searched for, and may lie lower. Thresholds of attachment aren't checked against measurements."], "members": [{"member": "e⁻ + BCl2(OSiH3) → BCl2 + SiH3O⁻", "ωB97M-V": 3.29, "PBE0-D3(BJ)": 3.14, "r²SCAN-D4": 2.97, "B2GP-PLYP-D3(BJ)": 3.22, "CCSD(T)": 3.19}, {"member": "e⁻ + AlCl2(OSiH3) → AlCl2 + SiH3O⁻", "ωB97M-V": 2.54, "PBE0-D3(BJ)": 2.36, "r²SCAN-D4": 2.33, "B2GP-PLYP-D3(BJ)": 2.55, "CCSD(T)": 2.55}, {"member": "e⁻ + GaCl2(OSiH3) → GaCl2 + SiH3O⁻", "ωB97M-V": 1.18, "PBE0-D3(BJ)": 1.14, "r²SCAN-D4": 1.08, "B2GP-PLYP-D3(BJ)": 1.31, "CCSD(T)": 1.32}, {"member": "e⁻ + InCl2(OSiH3) → InCl2 + SiH3O⁻", "ωB97M-V": 0.48, "PBE0-D3(BJ)": 0.4, "r²SCAN-D4": 0.34, "B2GP-PLYP-D3(BJ)": 0.52, "CCSD(T)": 0.54}, {"member": "e⁻ + SiCl2(OSiH3) → SiCl2 + SiH3O⁻", "ωB97M-V": 0.44, "PBE0-D3(BJ)": 0.73, "r²SCAN-D4": 0.81, "B2GP-PLYP-D3(BJ)": 0.71, "CCSD(T)": 0.58}], "agreement": {"margin": 0.05, "all methods": {"on_each_member's_sign": {"agree": 5, "disagree": 0}, "on_each_pair's_order": {"agree": 9, "disagree": 0, "too_close_to_tell": 1}}, "PBE0-D3(BJ) against ωB97M-V": {"on_each_member's_sign": {"agree": 5, "disagree": 0}, "on_each_pair's_order": {"agree": 9, "disagree": 0, "too_close_to_tell": 1}, "mean_difference": -0.032, "mean_absolute_difference_as_percent_of_the_mean_size": 9.3, "mean_absolute_difference_in_changes_between_members_as_percent_of_their_mean_size": 13.5}, "r²SCAN-D4 against ωB97M-V": {"on_each_member's_sign": {"agree": 5, "disagree": 0}, "on_each_pair's_order": {"agree": 9, "disagree": 0, "too_close_to_tell": 1}, "mean_difference": -0.08, "mean_absolute_difference_as_percent_of_the_mean_size": 14.4, "mean_absolute_difference_in_changes_between_members_as_percent_of_their_mean_size": 19.2}, "B2GP-PLYP-D3(BJ) against ωB97M-V": {"on_each_member's_sign": {"agree": 5, "disagree": 0}, "on_each_pair's_order": {"agree": 9, "disagree": 0, "too_close_to_tell": 1}, "mean_difference": 0.076, "mean_absolute_difference_as_percent_of_the_mean_size": 6.6, "mean_absolute_difference_in_changes_between_members_as_percent_of_their_mean_size": 10.3}, "CCSD(T) against ωB97M-V": {"on_each_member's_sign": {"agree": 5, "disagree": 0}, "on_each_pair's_order": {"agree": 9, "disagree": 0, "too_close_to_tell": 1}, "mean_difference": 0.05, "mean_absolute_difference_as_percent_of_the_mean_size": 5.7, "mean_absolute_difference_in_changes_between_members_as_percent_of_their_mean_size": 7.9}}}, {"quantity": "the threshold at 0 K of dissociative ionisation, in eV", "methods_and_checks": ["A threshold is the least energy that an electron has to bring for the parts at rest, with no barrier or resonance calculated, and a negative one means that the step gives out energy. Single points in PySCF, in a triple-zeta basis with diffuse functions (quadruple zeta for CCSD(T)), on ωB97X-D3(BJ) structures, with a shared spin–orbit shift and, unless the value is vertical, zero-point energy. A member may never have been made. Each ion has the lowest form that any start reached. Other isomers weren't searched for, and may lie lower. The check that follows covers only the members that are marked as within it. On 16 measured thresholds of dissociative ionisation (of halomethanes, three hydrides and three carbonyls), ωB97M-V is off by a mean of 0.25 eV (2.1%), which passes the limit of 3% that was set beforehand, as do its trends."], "members": [{"member": "e⁻ + BCl2(OSiH3) → BCl2⁺ + SiH3O + 2 e⁻", "ωB97M-V": 13.66, "PBE0-D3(BJ)": 13.63, "r²SCAN-D4": 13.53, "B2GP-PLYP-D3(BJ)": 13.73, "CCSD(T)": 13.8}, {"member": "e⁻ + AlCl2(OSiH3) → AlCl2⁺ + SiH3O + 2 e⁻", "ωB97M-V": 13.44, "PBE0-D3(BJ)": 13.35, "r²SCAN-D4": 13.37, "B2GP-PLYP-D3(BJ)": 13.57, "CCSD(T)": 13.64}, {"member": "e⁻ + GaCl2(OSiH3) → GaCl2⁺ + SiH3O + 2 e⁻", "ωB97M-V": 12.47, "PBE0-D3(BJ)": 12.37, "r²SCAN-D4": 12.44, "B2GP-PLYP-D3(BJ)": 12.62, "CCSD(T)": 12.7}, {"member": "e⁻ + InCl2(OSiH3) → InCl2⁺ + SiH3O + 2 e⁻", "ωB97M-V": 11.74, "PBE0-D3(BJ)": 11.6, "r²SCAN-D4": 11.66, "B2GP-PLYP-D3(BJ)": 11.86, "CCSD(T)": 11.93}, {"member": "e⁻ + SiCl2(OSiH3) → SiCl2⁺ + SiH3O + 2 e⁻", "ωB97M-V": 13.23, "PBE0-D3(BJ)": 13.25, "r²SCAN-D4": 13.22, "B2GP-PLYP-D3(BJ)": 13.42, "CCSD(T)": 13.47}], "agreement": {"margin": 0.05, "all methods": {"on_each_member's_sign": {"agree": 5, "disagree": 0}, "on_each_pair's_order": {"agree": 10, "disagree": 0}}, "PBE0-D3(BJ) against ωB97M-V": {"on_each_member's_sign": {"agree": 5, "disagree": 0}, "on_each_pair's_order": {"agree": 10, "disagree": 0}, "mean_difference": -0.068, "mean_absolute_difference_as_percent_of_the_mean_size": 0.6, "mean_absolute_difference_in_changes_between_members_as_percent_of_their_mean_size": 8.1}, "r²SCAN-D4 against ωB97M-V": {"on_each_member's_sign": {"agree": 5, "disagree": 0}, "on_each_pair's_order": {"agree": 10, "disagree": 0}, "mean_difference": -0.064, "mean_absolute_difference_as_percent_of_the_mean_size": 0.5, "mean_absolute_difference_in_changes_between_members_as_percent_of_their_mean_size": 6.0}, "B2GP-PLYP-D3(BJ) against ωB97M-V": {"on_each_member's_sign": {"agree": 5, "disagree": 0}, "on_each_pair's_order": {"agree": 10, "disagree": 0}, "mean_difference": 0.132, "mean_absolute_difference_as_percent_of_the_mean_size": 1.0, "mean_absolute_difference_in_changes_between_members_as_percent_of_their_mean_size": 5.6}, "CCSD(T) against ωB97M-V": {"on_each_member's_sign": {"agree": 5, "disagree": 0}, "on_each_pair's_order": {"agree": 10, "disagree": 0}, "mean_difference": 0.2, "mean_absolute_difference_as_percent_of_the_mean_size": 1.5, "mean_absolute_difference_in_changes_between_members_as_percent_of_their_mean_size": 5.0}}}, {"quantity": "the threshold at 0 K of dissociative attachment, with the electron on what remains, in eV", "methods_and_checks": ["A threshold is the least energy that an electron has to bring for the parts at rest, with no barrier or resonance calculated, and a negative one means that the step gives out energy. Single points in PySCF, in a triple-zeta basis with diffuse functions (quadruple zeta for CCSD(T)), on ωB97X-D3(BJ) structures, with a shared spin–orbit shift and, unless the value is vertical, zero-point energy. A member may never have been made. Each ion has the lowest form that any start reached. Other isomers weren't searched for, and may lie lower. Thresholds of attachment aren't checked against measurements."], "members": [{"member": "e⁻ + BCl2(OSiH3) → BCl2⁻ + SiH3O", "ωB97M-V": 5.03, "PBE0-D3(BJ)": 5.03, "r²SCAN-D4": 4.96, "B2GP-PLYP-D3(BJ)": 5.2, "CCSD(T)": 5.02}, {"member": "e⁻ + AlCl2(OSiH3) → AlCl2⁻ + SiH3O", "ωB97M-V": 3.28, "PBE0-D3(BJ)": 3.19, "r²SCAN-D4": 3.33, "B2GP-PLYP-D3(BJ)": 3.51, "CCSD(T)": 3.47}, {"member": "e⁻ + GaCl2(OSiH3) → GaCl2⁻ + SiH3O", "ωB97M-V": 1.23, "PBE0-D3(BJ)": 1.21, "r²SCAN-D4": 1.22, "B2GP-PLYP-D3(BJ)": 1.48, "CCSD(T)": 1.48}, {"member": "e⁻ + InCl2(OSiH3) → InCl2⁻ + SiH3O", "ωB97M-V": 0.34, "PBE0-D3(BJ)": 0.24, "r²SCAN-D4": 0.23, "B2GP-PLYP-D3(BJ)": 0.38, "CCSD(T)": 0.45}, {"member": "e⁻ + SiCl2(OSiH3) → SiCl2⁻ + SiH3O", "ωB97M-V": 2.53, "PBE0-D3(BJ)": 2.49, "r²SCAN-D4": 2.54, "B2GP-PLYP-D3(BJ)": 2.75, "CCSD(T)": 2.68}], "agreement": {"margin": 0.05, "all methods": {"on_each_member's_sign": {"agree": 5, "disagree": 0}, "on_each_pair's_order": {"agree": 10, "disagree": 0}}, "PBE0-D3(BJ) against ωB97M-V": {"on_each_member's_sign": {"agree": 5, "disagree": 0}, "on_each_pair's_order": {"agree": 10, "disagree": 0}, "mean_difference": -0.05, "mean_absolute_difference_as_percent_of_the_mean_size": 2.0, "mean_absolute_difference_in_changes_between_members_as_percent_of_their_mean_size": 2.4}, "r²SCAN-D4 against ωB97M-V": {"on_each_member's_sign": {"agree": 5, "disagree": 0}, "on_each_pair's_order": {"agree": 10, "disagree": 0}, "mean_difference": -0.026, "mean_absolute_difference_as_percent_of_the_mean_size": 2.0, "mean_absolute_difference_in_changes_between_members_as_percent_of_their_mean_size": 3.5}, "B2GP-PLYP-D3(BJ) against ωB97M-V": {"on_each_member's_sign": {"agree": 5, "disagree": 0}, "on_each_pair's_order": {"agree": 10, "disagree": 0}, "mean_difference": 0.182, "mean_absolute_difference_as_percent_of_the_mean_size": 7.3, "mean_absolute_difference_in_changes_between_members_as_percent_of_their_mean_size": 4.2}, "CCSD(T) against ωB97M-V": {"on_each_member's_sign": {"agree": 5, "disagree": 0}, "on_each_pair's_order": {"agree": 10, "disagree": 0}, "mean_difference": 0.138, "mean_absolute_difference_as_percent_of_the_mean_size": 5.7, "mean_absolute_difference_in_changes_between_members_as_percent_of_their_mean_size": 5.2}}}]}